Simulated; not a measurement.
{"formula": "Ti5VZn2", "space_group": "I4/mmm", "property": "optical response and colour of a metal", "method": {"name": "r²SCAN", "program": "dft", "known_error": "In our tests on 21 metals, its reflectance near 633 nm missed the measured one by 4 percentage points in the median, but by 19 to 28 in copper, TiN and AuAl₂, and in an earlier test by 38 in VN."}, "notes": ["The spectrum is that of independent particles, without local fields or spin–orbit coupling. The free electrons' damping isn't calculated, but taken as 0.1 eV. The transitions between bands are smeared by 0.1 eV, and their lifetimes, which would smooth peaks and dips, are left out.", "A reflectance is a flat surface's at normal incidence, and the colour is that of its mirror reflection in daylight. They and ε are means over polarisations. The film is free-standing and has that mean ε, and the sunlight is AM1.5G. The sphere is far smaller than the wavelength, and a value for a range is a mean over photon energy. The dip is the lowest clear local minimum from 390 to 750 nm, and its place is only rough.", "These are the figures of the magnetic order that is given, and can change much with that order. The plasma energy and colour can be far off if the moments are false.", "The lowest plasmon is taken as the first energy at which ε₁ rises through zero with an ε₂ under 2, or under 5 if that zero is sharp. The strongest peak of energy loss can lie far higher. Over 8 eV ε₁ often grazes zero, so the plasmon can be many eV wide, and another zero could have counted. Its energy hasn't been tested against measurement.", "The remaining notes are on the crystal's structure and ground state.", "r²SCAN can give a metal moments that are too large, or that the real one lacks, and can choose the wrong order."], "structure": {"cell": {"a": 3.875, "c": 17.158}, "sites": [["Ti", "2a", 0, 0, 0], ["Ti", "8g", 0, 0.5, 0.1312], ["V", "2b", 0, 0, 0.5], ["Zn", "4e", 0, 0, 0.2498]], "relaxed_in": "r²SCAN", "starting_structure": "a calculated one from the Alexandria database"}, "values": {"unscreened_plasma_energy_of_free_electrons_eV": 3.81, "least_unscreened_plasma_energy_over_polarisations_eV": 2.69, "polarisation_of_plasmon_and_onset": "across c", "lowest_plasmon_eV": 15.9, "interband_onset_eV": null, "reflectance_percent": {"450 nm": 50, "550 nm": 52, "633 nm": 53, "650 nm": 53}, "permittivity_at_633_nm": {"ε1": 1.7, "ε2": 20}, "dip_in_reflectance": {"wavelength_nm": 430, "reflectance_percent": 48}, "interband_ε2": {"0.5 eV": 60, "0.75 eV": 42, "1 eV": 33, "1.25 eV": 26, "1.5 eV": 21, "2 eV": 20, "3 eV": 16, "5 eV": 6.3}, "colour_CIELAB": {"L*": 77, "a*": -1, "b*": 3, "C*": 3}, "sunlight_absorbed_by_an_opaque_piece_percent": 43, "daylight_through_a_10_nm_film_percent": 23, "width_of_hyperbolic_range_eV": 0.0, "absorption_of_a_small_sphere_in_water_um2_per_um3": {"400 to 700 nm": 14, "700 to 1350 nm": 5.8}, "mean_interband_ε2_from_800_to_2500_nm": 34}, "ground_state": {"method": "r²SCAN", "program": "dft", "energy_above_hull_meV_per_atom": 45, "magnetic_order": "ferrimagnetic"}, "notes_on_the_results": {"notes": ["The free electrons' plasma energy is 3.81 eV (4.3 across c and 2.7 along c). The plasmon is given for light polarised across c, where the crystal conducts best. That polarisation's ε₁ first rises through zero at 1.49 eV, but with an ε₂ of 21 that is too damped to count as a plasmon. The lowest zero that is sharp, or has little loss, is the plasmon at 15.90 eV.", "Up to 8 eV, the mean ε₂ of the transitions between bands has a local peak of 6.6 at 6.6 eV. For light polarised across c, the ε₂ of the transitions between bands is already over 1 at 0.3 eV, the lowest energy that is looked at, so no onset is given. A clear window, in which it stays under 1 just above the plasmon, is looked for only where the plasmon lies under 5 eV.", "At 633 nm, by axis, ε is 3.2 + 22i across c and −1.3 + 16i along c.", "The absorption of a small sphere of it in water has no strong, clear peak between 0.5 and 5 eV, but rises to 84 μm² per μm³ by 5 eV. The sphere's plasmon needs ε₁ near −3.5 and a small ε₂.", "From 1.49 eV to 2.35 eV, ε₁ is negative for one polarisation and positive for another, and that is the widest of several such stretches. But to count as hyperbolic it has to be larger in size than ε₂ in both, and no such range is 0.05 eV wide. Within that stretch it comes nearest at 1.76 eV, where ε is 5.0 + 20i across c and −4.8 + 19i along c."]}, "run_times": {"this_property": ["r²SCAN single point with independent-particle optics (8 atoms, 784 k-points, 392-point k-mesh for the optics, 122 bands, k·p interpolation between the k-points, spin-polarised): 3.0 min on 4 vCPUs (AMD EPYC)."]}}